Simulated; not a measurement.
{"formula": "Sr2CoIrO6", "space_group": "P-1", "property": "Bader charges", "method": {"name": "r²SCAN+U (U = 2.3 eV on Co), with Bader's analysis of the density", "program": "our DFT code", "known_error": "In our tests on over 100 crystals, our DFT code's and VASP's mean charges of an element differed by 0.01 e in the median, and by about 0.3 e at most, in perchlorates, where our DFT code's match a calculation with all the electrons."}, "notes": ["A Bader charge is not an oxidation state: in a salt it's usually smaller, and in an alloy it also counts how the atoms share the space.", "Our own script averages the atoms' charges, and gives any maximum of the density on a bond between two like atoms of a non-metal or metalloid to those atoms.", "The values leave out spin–orbit coupling.", "The remaining notes are on the crystal's structure and ground state.", "With spin–orbit coupling a gap in r²SCAN+U is usually too narrow, so it needn't be nearer the real one than the gap without.", "The magnetic orders were compared without spin–orbit coupling, which is strong on Ir, and can change which is lowest.", "r²SCAN+U can choose the wrong magnetic order, or give one to a crystal that really has none.", "With a U, an order of the d orbitals can distort a crystal far more than it really does."], "caution": "The crystal's structure or ground state is in some doubt; see the notes after the results.", "structure": {"cell": {"a": 5.568, "b": 5.59, "c": 7.917, "alpha": 89.93, "beta": 89.9, "gamma": 89.52}, "sites": [["Sr", "2i", 0.0192, 0.5038, 0.7507], ["Sr", "2i", 0.4791, 0.003, 0.2489], ["Co", "1a", 0, 0, 0], ["Co", "1h", 0.5, 0.5, 0.5], ["Ir", "1b", 0, 0, 0.5], ["Ir", "1e", 0.5, 0.5, 0], ["O", "2i", 0.013, 0.9498, 0.2586], ["O", "2i", 0.213, 0.2684, 0.4776], ["O", "2i", 0.2341, 0.2823, 0.0214], ["O", "2i", 0.273, 0.788, 0.5311], ["O", "2i", 0.2808, 0.7651, 0.9687], ["O", "2i", 0.494, 0.5492, 0.2415]], "relaxed_in": "r²SCAN+U (U = 2.3 eV on Co)", "starting_structure": "a calculated one from the Alexandria database"}, "values": {"mean_charges_e": {"Sr": 1.64, "Co": 1.49, "Ir": 2.23, "O": -1.17}, "mean_basin_volumes_Å3": {"Sr": 15.6, "Co": 8.5, "Ir": 10.3, "O": 12.2}}, "ground_state": {"method": "r²SCAN+U", "program": "our DFT code", "energy_above_hull_meV_per_atom": 0, "magnetic_order": "antiferromagnetic"}, "notes_on_the_results": {"notes": ["The remaining notes are on the crystal's structure and ground state.", "The crystal's relaxation began in space group P2_1/c with 20 atoms in the primitive cell, and didn't keep that symmetry.", "The ground state's band edges weren't searched for again with spin–orbit coupling, so its gap with that may be too wide.", "The crystal has moments on Ir, which has no U, and in our tests on such compounds the gap in r²SCAN+U was typically a third of HSE06's."]}, "run_times": {"this_property": ["Our DFT code, r²SCAN+U single point with Bader charges (40 atoms, 96 k-points, spin-polarised): 2.0 min on 16 vCPUs (AMD EPYC)."]}}